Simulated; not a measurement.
{"series": "Al0.67Sc0.33N with n La on cation sites, in a cell of 48 formula units, as a film at 0% strain", "what_changes": "the number n", "about": "These values are gathered from the members' own records, and the series may have further members that aren't given here. A pair of members is compared in the methods that have both. The methods disagree on it if two put it in opposite orders, each by more than any stated margin, and it's otherwise too close to tell if one is within that margin. Signs are counted likewise. A percentage is null where the mean size is within the margin. Agreement between methods doesn't show that they're right.", "quantities": [{"quantity": "the wurtzite phase's gap, in eV", "methods_and_checks": ["DFT, from structures that the learned potential PET-MAD proposed. Each semilocal functional has its own relaxations, and any other method is a single point on those of r²SCAN+rVV10. A film is a bulk cell, strained from its own composition's stress-free wurtzite phase. The gap counts a defect's level. The nearest checks against measurements follow. The HSE06 gap, against AlScN, AlBN, AlYN and ZnMgO films: 12% off on 13 values (mark 10%); the changes are 39% off; 7 of 8 go the right way. This missed our marks."], "members": [{"member": "n = 0 (Al32Sc16N48)", "r²SCAN+rVV10": 3.7, "r²SCAN": 3.75, "PBEsol": 3.19, "LDA": 3.14, "HSE06": 4.58}, {"member": "n = 4 (Al28Sc16La4N48)", "r²SCAN+rVV10": 2.98, "r²SCAN": 3.0, "PBEsol": 2.53, "LDA": 2.55, "HSE06": 3.81}, {"member": "n = 8 (Al24Sc16La8N48)", "r²SCAN+rVV10": 2.48, "r²SCAN": 2.5, "PBEsol": 2.1, "LDA": 2.12, "HSE06": 3.24}], "agreement": {"margin": 0.03, "all methods": {"on_each_member's_sign": {"agree": 3, "disagree": 0}, "on_each_pair's_order": {"agree": 3, "disagree": 0}}, "r²SCAN against r²SCAN+rVV10": {"on_each_member's_sign": {"agree": 3, "disagree": 0}, "on_each_pair's_order": {"agree": 3, "disagree": 0}, "mean_difference": 0.03, "mean_absolute_difference_as_percent_of_the_mean_size": 1.0, "mean_absolute_difference_in_changes_between_members_as_percent_of_their_mean_size": 2.5}, "PBEsol against r²SCAN+rVV10": {"on_each_member's_sign": {"agree": 3, "disagree": 0}, "on_each_pair's_order": {"agree": 3, "disagree": 0}, "mean_difference": -0.447, "mean_absolute_difference_as_percent_of_the_mean_size": 14.6, "mean_absolute_difference_in_changes_between_members_as_percent_of_their_mean_size": 10.7}, "LDA against r²SCAN+rVV10": {"on_each_member's_sign": {"agree": 3, "disagree": 0}, "on_each_pair's_order": {"agree": 3, "disagree": 0}, "mean_difference": -0.45, "mean_absolute_difference_as_percent_of_the_mean_size": 14.7, "mean_absolute_difference_in_changes_between_members_as_percent_of_their_mean_size": 16.4}, "HSE06 against r²SCAN+rVV10": {"on_each_member's_sign": {"agree": 3, "disagree": 0}, "on_each_pair's_order": {"agree": 3, "disagree": 0}, "mean_difference": 0.823, "mean_absolute_difference_as_percent_of_the_mean_size": 27.0, "mean_absolute_difference_in_changes_between_members_as_percent_of_their_mean_size": 9.8}}}, {"quantity": "the barrier to uniform reversal by the layered hexagonal structure, in meV per formula unit", "methods_and_checks": ["DFT, from structures that the learned potential PET-MAD proposed. Each semilocal functional has its own relaxations, and any other method is a single point on those of r²SCAN+rVV10. A film is a bulk cell, strained from its own composition's stress-free wurtzite phase. A barrier is its top over the starting state, so it leaves out the larger climb from any lower structure on the way. Barriers have no measured values. The nearest checks against measurements follow, for r²SCAN+rVV10. The steepest slope of a uniform reversal's energy against its polarisation, in stress-free cells, against alloy films' coercive fields: 4.0 times as large on 9 values (mark 50%). This missed our marks. In clamped AlScN it's 6 times. Films switch by nuclei and moving walls. That slope's relative changes, against those of coercive fields: the changes are 39% off; 12 of 14 go the right way. This met our marks."], "members": [{"member": "n = 0 (Al32Sc16N48)", "r²SCAN+rVV10": 228.8, "r²SCAN": 240.8, "PBEsol": 185.4, "LDA": 176.7, "HSE06": 227.4}, {"member": "n = 4 (Al28Sc16La4N48)", "r²SCAN+rVV10": 307.3, "r²SCAN": 312.2, "PBEsol": 263.5, "LDA": 267.4, "HSE06": 303.0}, {"member": "n = 8 (Al24Sc16La8N48)", "r²SCAN+rVV10": 254.2, "r²SCAN": 257.6, "PBEsol": 217.0, "LDA": 215.9, "HSE06": 255.4}], "agreement": {"margin": 2.0, "all methods": {"on_each_member's_sign": {"agree": 3, "disagree": 0}, "on_each_pair's_order": {"agree": 3, "disagree": 0}}, "r²SCAN against r²SCAN+rVV10": {"on_each_member's_sign": {"agree": 3, "disagree": 0}, "on_each_pair's_order": {"agree": 3, "disagree": 0}, "mean_difference": 6.77, "mean_absolute_difference_as_percent_of_the_mean_size": 2.6, "mean_absolute_difference_in_changes_between_members_as_percent_of_their_mean_size": 11.0}, "PBEsol against r²SCAN+rVV10": {"on_each_member's_sign": {"agree": 3, "disagree": 0}, "on_each_pair's_order": {"agree": 3, "disagree": 0}, "mean_difference": -41.5, "mean_absolute_difference_as_percent_of_the_mean_size": 15.7, "mean_absolute_difference_in_changes_between_members_as_percent_of_their_mean_size": 8.4}, "LDA against r²SCAN+rVV10": {"on_each_member's_sign": {"agree": 3, "disagree": 0}, "on_each_pair's_order": {"agree": 3, "disagree": 0}, "mean_difference": -43.4, "mean_absolute_difference_as_percent_of_the_mean_size": 16.5, "mean_absolute_difference_in_changes_between_members_as_percent_of_their_mean_size": 17.6}, "HSE06 against r²SCAN+rVV10": {"on_each_member's_sign": {"agree": 3, "disagree": 0}, "on_each_pair's_order": {"agree": 3, "disagree": 0}, "mean_difference": -1.5, "mean_absolute_difference_as_percent_of_the_mean_size": 0.9, "mean_absolute_difference_in_changes_between_members_as_percent_of_their_mean_size": 7.0}}}, {"quantity": "the barrier on the lowest free path found, in meV per formula unit", "methods_and_checks": ["DFT, from structures that the learned potential PET-MAD proposed. Each semilocal functional has its own relaxations, and any other method is a single point on those of r²SCAN+rVV10. A film is a bulk cell, strained from its own composition's stress-free wurtzite phase. A barrier is its top over the starting state, so it leaves out the larger climb from any lower structure on the way. On a free path the rows of atoms needn't reverse in step, so its barrier depends on the cell's size. The main method is r²SCAN+rVV10. The other methods have only the saddle that is highest in the main one. Barriers have no measured values. The nearest checks against measurements follow, for r²SCAN+rVV10. The steepest slope of a uniform reversal's energy against its polarisation, in stress-free cells, against alloy films' coercive fields: 4.0 times as large on 9 values (mark 50%). This missed our marks. In clamped AlScN it's 6 times. Films switch by nuclei and moving walls. That slope's relative changes, against those of coercive fields: the changes are 39% off; 12 of 14 go the right way. This met our marks."], "members": [{"member": "n = 0 (Al32Sc16N48)", "r²SCAN+rVV10": 61.9, "r²SCAN": 59.3, "PBEsol": 59.9, "LDA": 61.2, "HSE06": 58.3}, {"member": "n = 4 (Al28Sc16La4N48)", "r²SCAN+rVV10": 60.3, "r²SCAN": 57.0, "PBEsol": 58.2, "LDA": 61.0, "HSE06": 56.1}, {"member": "n = 8 (Al24Sc16La8N48)", "r²SCAN+rVV10": 35.7, "r²SCAN": 33.0, "PBEsol": 32.4, "LDA": 34.6, "HSE06": 31.3}], "agreement": {"margin": 2.0, "all methods": {"on_each_member's_sign": {"agree": 3, "disagree": 0}, "on_each_pair's_order": {"agree": 2, "disagree": 0, "too_close_to_tell": 1}}, "r²SCAN against r²SCAN+rVV10": {"on_each_member's_sign": {"agree": 3, "disagree": 0}, "on_each_pair's_order": {"agree": 2, "disagree": 0, "too_close_to_tell": 1}, "mean_difference": -2.87, "mean_absolute_difference_as_percent_of_the_mean_size": 5.4, "mean_absolute_difference_in_changes_between_members_as_percent_of_their_mean_size": 2.7}, "PBEsol against r²SCAN+rVV10": {"on_each_member's_sign": {"agree": 3, "disagree": 0}, "on_each_pair's_order": {"agree": 2, "disagree": 0, "too_close_to_tell": 1}, "mean_difference": -2.47, "mean_absolute_difference_as_percent_of_the_mean_size": 4.7, "mean_absolute_difference_in_changes_between_members_as_percent_of_their_mean_size": 5.0}, "LDA against r²SCAN+rVV10": {"on_each_member's_sign": {"agree": 3, "disagree": 0}, "on_each_pair's_order": {"agree": 2, "disagree": 0, "too_close_to_tell": 1}, "mean_difference": -0.367, "mean_absolute_difference_as_percent_of_the_mean_size": 1.6, "mean_absolute_difference_in_changes_between_members_as_percent_of_their_mean_size": 6.9}, "HSE06 against r²SCAN+rVV10": {"on_each_member's_sign": {"agree": 3, "disagree": 0}, "on_each_pair's_order": {"agree": 2, "disagree": 0, "too_close_to_tell": 1}, "mean_difference": -4.07, "mean_absolute_difference_as_percent_of_the_mean_size": 7.7, "mean_absolute_difference_in_changes_between_members_as_percent_of_their_mean_size": 3.1}}}, {"quantity": "the polarisation that reverses by the layered hexagonal structure, in μC/cm²", "methods_and_checks": ["DFT, from structures that the learned potential PET-MAD proposed. Each semilocal functional has its own relaxations, and any other method is a single point on those of r²SCAN+rVV10. A film is a bulk cell, strained from its own composition's stress-free wurtzite phase. The nearest checks against measurements follow, for r²SCAN+rVV10. The polarisation, against the remanent one of AlScN, AlBN, AlYN, AlGdN, GaScN and ZnMgO films: 7% off on 15 values (mark 10%); the changes are 37% off; 6 of 6 go the right way. This met our marks."], "members": [{"member": "n = 0 (Al32Sc16N48)", "r²SCAN+rVV10": 110.5, "r²SCAN": 111.3, "PBEsol": 108.4, "LDA": 108.6}, {"member": "n = 4 (Al28Sc16La4N48)", "r²SCAN+rVV10": 104.4, "r²SCAN": 104.8, "PBEsol": 102.6, "LDA": 103.3}, {"member": "n = 8 (Al24Sc16La8N48)", "r²SCAN+rVV10": 95.4, "r²SCAN": 95.6, "PBEsol": 93.6, "LDA": 94.5}], "agreement": {"margin": 0.3, "all methods": {"on_each_member's_sign": {"agree": 3, "disagree": 0}, "on_each_pair's_order": {"agree": 3, "disagree": 0}}, "r²SCAN against r²SCAN+rVV10": {"on_each_member's_sign": {"agree": 3, "disagree": 0}, "on_each_pair's_order": {"agree": 3, "disagree": 0}, "mean_difference": 0.467, "mean_absolute_difference_as_percent_of_the_mean_size": 0.5, "mean_absolute_difference_in_changes_between_members_as_percent_of_their_mean_size": 4.0}, "PBEsol against r²SCAN+rVV10": {"on_each_member's_sign": {"agree": 3, "disagree": 0}, "on_each_pair's_order": {"agree": 3, "disagree": 0}, "mean_difference": -1.9, "mean_absolute_difference_as_percent_of_the_mean_size": 1.8, "mean_absolute_difference_in_changes_between_members_as_percent_of_their_mean_size": 2.0}, "LDA against r²SCAN+rVV10": {"on_each_member's_sign": {"agree": 3, "disagree": 0}, "on_each_pair's_order": {"agree": 3, "disagree": 0}, "mean_difference": -1.3, "mean_absolute_difference_as_percent_of_the_mean_size": 1.3, "mean_absolute_difference_in_changes_between_members_as_percent_of_their_mean_size": 6.6}}}]}